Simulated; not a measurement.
{"step": "SiHBr2* → SiBr2* + H*", "face": "Mo(111)", "about": "Part of a network of reactions for the thermal atomic layer deposition of Mo on itself. The slab was cut from the crystal at rev-vdW-DF2's lattice (a = 3.149 Å), and is 9.7 Å thick, with its lowest 50% of atoms held. In rev-vdW-DF2 its surface energy is 8% above that of the lowest face that was tried, (110). In rev-vdW-DF2's tests of this slab with Cl, CO and an adatom, a finer k-mesh than the energies' moved an energy of adsorption by up to 0.03 eV (1.5%), a wider cell (where the site was the same) by 0.010 eV (0.6%), and more held layers by 0.06 eV (3.7%), where the percentages are of those energies' mean size.", "method": "Plane-wave PAW DFT in our DFT code. rev-vdW-DF2 made the structures and vibrations, from starts that learned potentials proposed, and r²SCAN+rVV10, optB88-vdW and RPBE are single points on those structures. optB88-vdW is close kin to rev-vdW-DF2, so their agreement shows little, and RPBE has no dispersion, so it binds large fragments too weakly. A star marks what is adsorbed. Each fragment is alone in its cell on a clean face, where a film that grows is crowded and rough. Energies are electronic, with no zero-point energy unless they say so. The slab is Mo84, with its lowest 42 atoms held, in a cell of 1.20 nm² by 25 Å, with a dipole correction. Its k-mesh is 2×2 shifted for structures and 3×3 shifted for energies, which are extrapolated from a Gaussian smearing of 0.2 eV. Each energy had a search for lower electronic states. rev-vdW-DF2's also tested for a magnet, and the other methods have spin only where it found one. Wavenumbers are with the slab held still, so by the reduced mass the stretch of a bond to one of its atoms is too low, by up to about half where that atom is much the lighter. Reactants and products are each at their lowest found, and apart, from runs that aren't among those timed here. Atoms count as bonded within 1.22 times the sum of their covalent radii plus 0.1 Å, and hollows of different stacking aren't told apart.", "search": "The learned potential PET-MAD began 18 scans and 40 guesses with the bonds half made, and refined the lowest, which it also tried at 24 other places. Another learned potential climbed from 32 copies of the lowest tops. DFT tried 1 of the lowest paths, and a lower one may exist. Moves between sites and conformers are taken to be faster than the step. One calculator jumped between all these structures, which is the likely cause of any warning on its trajectory's energy.", "known_errors": ["Against 15 barriers of small molecules on Ru, Rh, Ir and NiAl, derived from measurements (three are those of functionals that match molecular beams, one of them RPBE), the mean absolute error was 0.41 eV (46% of the mean size) in rev-vdW-DF2, 0.50 (55%) in r²SCAN+rVV10, 0.35 (39%) in optB88-vdW and 0.16 (18%) in RPBE. On average rev-vdW-DF2 put the 7 from the gas 0.56 eV (77%) too low, the 5 splittings on the surface 0.29 eV (31%) too low and the 3 recombinations 0.28 eV (22%) too high. In rev-vdW-DF2, 29 differences between them of over 0.2 eV (0.87 on average) were 58% off, and 86% had the right sign. So rev-vdW-DF2 missed our pass mark (0.2 eV and 25%, with differences under 50% off and 85% right in sign). RPBE met it. Trends between faces are barely tested. No measured case had a halogen, a precursor or a large ligand, or was on Mo or a silicide.", "A random 162 steps were searched again on PET-MAD alone, about three times as hard and from another seed. In rev-vdW-DF2 its top was over 0.1 eV lower (about 14% of a typical barrier) in 24, and that much higher in 11. Only 10 of the lower ones were converged saddles that lead to the products, and those were at most 0.5 eV lower.", "As a test of the program alone, VASP made r²SCAN+rVV10 single points on the same structures for 1099 steps of smaller fragments without spin. Its barriers differed from our DFT code's by a mean 0.004 eV (0.6% of their mean size), and by at most 0.03."], "outcome": "On the lowest proposed path DFT couldn't converge this step's saddle, so the barrier is only an estimate, which may be too high or too low. The top is no stationary point: DFT relaxed it with its reacting coordinates held where PET-MAD's path was highest, and with springs on any other bond within the adsorbate that was about to part. ", "reaction_energy_eV": {"rev-vdW-DF2": -0.37, "r²SCAN+rVV10": -0.32, "optB88-vdW": -0.37, "RPBE": -0.34, "range": "0.05 eV, 14% of their mean size (0.05 eV without RPBE)", "signs": "agree"}, "in_rev-vdW-DF2": {"apart": {"SiHBr2*": "Br to 1 Mo (×2); Si to 4 Mo; H to 1 Mo", "SiBr2*": "Br to 1 Mo (×2); Si to 3 Mo", "H*": "H to 2 Mo"}, "at_the_top": {"bonds_to_the_slab_Å": {"Br1–Mo(s)": [2.78], "Si2–Mo(s)": [2.37, 2.54, 2.87], "H3–Mo(s)": [1.96], "Br4–Mo(s)": [2.57]}, "own_bonds_Å": {"Br1–Si2": 2.37, "Si2–H3": 1.62, "Si2–Br4": 2.77}, "bader_charge_e": -0.83, "bader_charges_e": {"Br1": -0.58, "Si2": 0.86, "H3": -0.59, "Br4": -0.52}, "work_function_eV": {"clean": 4.27, "with_it": 4.49}, "d_band_centre_of_the_bonded_atoms_when_clean_eV": -0.12, "largest_move_of_a_slab_atom_Å": 0.22, "wavenumbers_cm-1": "238i 35i 32 40 56 73 136 163 307 380 1077 1475"}}, "notes": ["Past the top further bonds part, to give 2 Br* + H* + Si*, so the path doesn't end at the equation's products, and any backward rate follows only from detailed balance."], "run_times": ["a search for a fragment's poses with the learned potential PET-MAD (88 atoms): 654 s on 16 vCPUs (AMD EPYC).", "a search for a step's saddles with the learned potential PET-MAD (88 atoms): 1,232 s on 16 vCPUs (AMD EPYC).", "rev-vdW-DF2 search for a saddle and its ends in our DFT code, with the learned potential PET-MAD choosing the steps (88 atoms): 5,224 s on 16 vCPUs (AMD EPYC).", "rev-vdW-DF2 relaxation of a slab in our DFT code (84 atoms): 71 s on 16 vCPUs (Intel Xeon).", "rev-vdW-DF2 single point on a slab in our DFT code, with a search for lower electronic states, 3 runs (84 to 88 atoms): 55 to 1,324 s each on 16 vCPUs (AMD EPYC, Intel Xeon).", "r²SCAN+rVV10 single point on a slab in our DFT code, with a search for lower electronic states, 2 runs (84 to 88 atoms): 183 to 290 s each on 16 vCPUs (AMD EPYC).", "optB88-vdW single point on a slab in our DFT code, with a search for lower electronic states, 2 runs (84 to 88 atoms): 81 to 84 s each on 16 vCPUs (AMD EPYC, Intel Xeon).", "RPBE single point on a slab in our DFT code, with a search for lower electronic states, 2 runs (84 to 88 atoms): 132 to 168 s each on 16 vCPUs (Intel Xeon).", "searches for saddles and their ends with a learned potential, and not DFT (88 atoms): 28 s on one shared H100.", "rev-vdW-DF2 force constants of an adsorbate by finite differences in our DFT code (88 atoms): 346 s on 16 vCPUs (AMD EPYC)."]}